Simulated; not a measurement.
{"formula": "CaMn(SO4)2", "space_group": "P-3m1", "property": "magnetic ground state among collinear orders", "method": {"name": "r²SCAN+U (U = 1.7 eV on Mn)", "program": "dft", "known_error": "On oxides and halides with a U in our tests, it told rightly whether a magnet has a net moment or is an antiferromagnet in 158 of 184, missed measured ordered moments by 0.3 μB on average, and gave an order to 10 of 11 that really have none. Its competing phases and elements may have used any of our builds. Put on one zero, their energies agreed within 0.13 meV per atom in nine of ten, but about one magnetic run in fifty ended in another state."}, "notes": ["The moments are spins alone, and a site's is that within a sphere whose radius is about 0.4 of its atom's shortest bond.", "In our tests on oxides of divalent Mn or Ni, the gap in r²SCAN with a U was mostly too narrow, by up to 1.8 eV.", "The nearest spins form triangles, whose three spins can't all be opposed. So a non-collinear order, which this search leaves out, may be lower."], "caution": "Some of these results are doubtful; see the notes after them.", "structure": {"cell": {"a": 5.148, "c": 6.804}, "sites": [["Ca", "1a", 0, 0, 0], ["Mn", "1b", 0, 0, 0.5], ["S", "2d", "1/3", "2/3", 0.2119], ["O", "2d", "1/3", "2/3", -0.0033], ["O", "6i", 0.1764, 0.8236, 0.2835]], "relaxed_in": "r²SCAN+U (U = 1.7 eV on Mn)", "starting_structure": "a calculated one from the Alexandria database"}, "values": {"magnetic_order": "antiferromagnetic", "kind_of_order_is_decided_in_this_method": true, "net_moment_μB_per_formula_unit": 0.0, "site_moments_μB": {"Mn": [4.29, -4.29]}, "list_of_orders": [{"order": "the ground state's order (spins opposed in 2/3 of the Mn–Mn pairs at 5.15 Å and none at 6.80 Å)", "energy_meV_per_magnetic_atom": -2.2}, {"order": "spins opposed in 2/3 of the Mn–Mn pairs at 5.15 Å and all at 6.80 Å", "energy_meV_per_magnetic_atom": -2.2}, {"order": "spins opposed in none of the Mn–Mn pairs at 5.15 Å and all at 6.80 Å", "energy_meV_per_magnetic_atom": 0.0}, {"order": "parallel spins", "energy_meV_per_magnetic_atom": 0}]}, "ground_state": {"method": "r²SCAN+U", "program": "dft", "energy_above_hull_meV_per_atom": 51}, "notes_on_the_results": {"notes": ["By their coarse meshes of k-points, the list's energies can be several meV off.", "Spins are opposed in 2/3 of the Mn–Mn pairs at 5.15 Å and in none at 6.80 Å. The spins form alternating (100) layers, 4.5 Å apart.", "This is the lowest state found from four collinear starts. The list's distances and energies, per Mn, are from rougher runs with fewer k-points, on the structure relaxed from parallel spins. With the full k-points, and relaxed only where that promised a gain, this state lies 2.2 meV per Mn below parallel spins. Relaxing this order promised next to no gain, so its structure is the one to which the parallel start relaxed."]}}